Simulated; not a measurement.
{"formula": "Ba3Sr5", "space_group": "Cmmm", "property": "Bader charges", "method": {"name": "r²SCAN, with Bader's analysis of the density", "program": "our DFT code", "known_error": "In our tests on over 100 crystals, our DFT code's and VASP's mean charges of an element differed by 0.01 e in the median, and by about 0.3 e at most, in perchlorates, where our DFT code's match a calculation with all the electrons."}, "notes": ["Sites are numbered by element in the order of the structure's list, and are given only where an element's atoms differ by 0.05 e or more.", "A Bader charge is not an oxidation state: in a salt it's usually smaller, and in an alloy it also counts how the atoms share the space.", "Our own script averages the atoms' charges, and gives any maximum of the density on a bond between two like atoms of a non-metal or metalloid to those atoms."], "caution": "Some of these results are doubtful; see the notes after them.", "structure": {"cell": {"a": 10.011, "b": 13.828, "c": 6.871}, "sites": [["Ba", "2a", 0, 0, 0], ["Ba", "4j", 0, 0.2527, 0.5], ["Sr", "2b", 0.5, 0, 0], ["Sr", "4e", 0.25, 0.25, 0], ["Sr", "4h", 0.2478, 0, 0.5]], "relaxed_in": "r²SCAN", "starting_structure": "a calculated one from the Alexandria database"}, "values": {"mean_charges_e": null}, "ground_state": {"method": "r²SCAN", "program": "our DFT code", "energy_above_hull_meV_per_atom": 20, "magnetic_order": "antiferromagnetic"}, "notes_on_the_results": {"notes": ["A run for this analysis departs from the ground state's: a moment differs by 0.24 μB. So one of the two isn't converged, or they are in different states. For that reason its figures, which follow, don't count as the crystal's values.", "Bader charges, in e, as each element's mean: Ba +0.37 and Sr −0.22.", "Where an element's atoms differ, their charges by site are: Sr1 +0.29, Sr2 −0.34 and Sr3 −0.35.", "The atoms' regions have mean volumes, in Å³, of: Ba 53.5 and Sr 63.0.", "The remaining notes are on the crystal's structure and ground state.", "Only some starts reach its moments, and DFT often gives such a metal moments that the real one lacks, so this one's may not be real."]}, "run_times": {"this_property": ["Our DFT code, r²SCAN single point with Bader charges, 2 runs (16 atoms, 96 k-points, spin-polarised): 4.2 to 5.0 min each on 16 vCPUs (AMD EPYC)."]}}